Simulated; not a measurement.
{"material": "amorphous Be₁O₀.₆₁N₀.₂₆ on 4H-SiC", "family": "amorphous insulators on GaN and silicon carbide", "design": {"channel": "4H-SiC", "host": "Be", "guest": null, "share": 0.5, "nitrogen": 0.3}, "what": "one periodic stack of amorphous Be₁O₀.₆₁N₀.₂₆ and 4H-SiC(0001), with two interfaces", "formula": "Be81C120H24N24O57Si120", "method": "Quenched from the melt with the learned potential PET-MAD, and partly relaxed in r²SCAN with the channel's inner planes held. The barriers use this stack's line-up, HSE06 edges for the channel, and dielectric-dependent PBE0 edges for the vibrating glass. The channel is two mirrored halves, whose backs are capped with hydrogen and face each other across a gap.", "check_against_measurements": {"summary": "Barriers for holes were compared with 18 photoemission values from three groups, mostly of simple oxides on GaN. A change of insulator within one group's values was 0.63 eV off, against 1.03 eV for predicting no change, but among the metal oxides alone it was hardly better than predicting no change. Barriers for electrons failed the same check (1.6 eV off, no better than no change), and oxynitrides, the interface's own dipole and the other properties are unchecked.", "properties": {"barrier for holes": {"bar": "missed, with an error in a change of 0.63 eV, where 0.5 was allowed and predicting no change gives 1.03", "least_change_taken_as_resolved": "0.65 eV"}}, "failed": {"barrier for electrons": "an error in a change of 1.63 eV, against a bar of 0.50 and 1.60 for predicting no change"}}, "known_limit": "Against 12 measured cases on GaN and SiC, ten of this method's conduction edges were within about 0.8 eV, as often high as low. MgO's was about 3 eV too low, and that of an oxide of Al and Ti 1.5 eV too high. So a change in the barrier for electrons between insulators was no better than predicting none.", "caveats": ["By our own rule, a cell is partly crystallised if its cations' strongest Bragg peak is over half a perfect crystal's. Glassy ones have 0.15 to 0.4 of it, and some lie between.", "The hybrid's gaps of these glasses can miss those of real films by about 2 eV either way. Silica's is 9.9 eV against a measured 8.9 (Afanas'ev and Stesmans, 2000), and MgO's barriers on GaN are 2.3 eV for holes and 0.1 for electrons, against a measured 1.2 and 2.8 (Supardan and colleagues, 2019)."], "quench_ps": 13.8, "partly_crystallised": false, "strongest_bragg_peak_of_the_cations": 0.254, "barriers_ev": {"electrons": 1.898, "holes": 1.55}, "r2scan_gap_at_one_k_point_ev": 2.556, "largest_force_left_ev_angstrom": 0.092, "structure_from_learned_potential": {"lattice_angstrom": [[9.228, 5.328, 0.0], [-9.228, 5.328, 0.0], [0.0, 0.0, 43.795]], "sites_fractional": [["Si", 0.001, 0.5024, 0.6266], ["Si", 0.1654, 0.8381, 0.6259], ["Si", 0.0016, 0.0057, 0.6262], ["Si", 0.169, 0.3376, 0.6229], ["Si", 0.332, 0.6658, 0.6241], ["Si", 0.335, 0.1723, 0.6243], ["Si", 0.4968, 0.4986, 0.6249], ["Si", 0.6622, 0.8309, 0.6259], ["Si", 0.495, 0.0003, 0.6254], ["Si", 0.6706, 0.3369, 0.626], ["Si", 0.8251, 0.6654, 0.6281], ["Si", 0.8386, 0.1727, 0.627], ["C", 0.1654, 0.6704, 0.6122], ["C", 0.3311, 0.0034, 0.6107], ["C", 0.1674, 0.1689, 0.6106], ["C", 0.3334, 0.5016, 0.6092], ["C", 0.4984, 0.8356, 0.6115], ["C", 0.5027, 0.3345, 0.6112], ["C", 0.6636, 0.6664, 0.6108], ["C", 0.8323, 0.002, 0.613], ["C", 0.6678, 0.1673, 0.613], ["C", 0.8353, 0.5037, 0.6123], ["C", 0.9957, 0.834, 0.6133], ["C", 0.0007, 0.3368, 0.6111], ["Si", 0.1659, 0.6671, 0.5684], ["Si", 0.3328, 0.0005, 0.5678], ["Si", 0.1668, 0.1666, 0.5677], ["Si", 0.3337, 0.5004, 0.5672], ["Si", 0.4999, 0.8336, 0.5682], ["Si", 0.5007, 0.3335, 0.568], ["Si", 0.6663, 0.6666, 0.5683], ["Si", 0.833, 0.0003, 0.5688], ["Si", 0.6671, 0.1669, 0.5688], ["Si", 0.8337, 0.501, 0.5687], ["Si", 0.9987, 0.8331, 0.569], ["Si", 0.9997, 0.334, 0.568], ["C", 0.1667, 0.5, 0.554], ["C", 0.3333, 0.8333, 0.554], ["C", 0.1667, 1.0, 0.554], ["C", 0.3333, 0.3333, 0.554], ["C", 0.5, 0.6667, 0.554], ["C", 0.5, 0.1667, 0.554], ["C", 0.6667, 0.5, 0.554], ["C", 0.8333, 0.8333, 0.554], ["C", 0.6667, 1.0, 0.554], ["C", 0.8333, 0.3333, 0.554], ["C", 0.0, 0.6667, 0.554], ["C", 0.0, 0.1667, 0.554], ["Si", 0.1667, 0.5, 0.5108], ["Si", 0.3333, 0.8333, 0.5108], ["Si", 0.1667, 1.0, 0.5108], ["Si", 0.3333, 0.3333, 0.5108], ["Si", 0.5, 0.6667, 0.5108], ["Si", 0.5, 0.1667, 0.5108], ["Si", 0.6667, 0.5, 0.5108], ["Si", 0.8333, 0.8333, 0.5108], ["Si", 0.6667, 1.0, 0.5108], ["Si", 0.8333, 0.3333, 0.5108], ["Si", 0.0, 0.6667, 0.5108], ["Si", 0.0, 0.1667, 0.5108], ["C", 0.1667, 0.6667, 0.4964], ["C", 0.3333, 0.0, 0.4964], ["C", 0.1667, 0.1667, 0.4964], ["C", 0.3333, 0.5, 0.4964], ["C", 0.5, 0.8333, 0.4964], ["C", 0.5, 0.3333, 0.4964], ["C", 0.6667, 0.6667, 0.4964], ["C", 0.8333, 0.0, 0.4964], ["C", 0.6667, 0.1667, 0.4964], ["C", 0.8333, 0.5, 0.4964], ["C", 0.0, 0.8333, 0.4964], ["C", 0.0, 0.3333, 0.4964], ["Si", 0.1667, 0.6667, 0.4532], ["Si", 0.3333, 0.0, 0.4532], ["Si", 0.1667, 0.1667, 0.4532], ["Si", 0.3333, 0.5, 0.4532], ["Si", 0.5, 0.8333, 0.4532], ["Si", 0.5, 0.3333, 0.4532], ["Si", 0.6667, 0.6667, 0.4532], ["Si", 0.8333, 0.0, 0.4532], ["Si", 0.6667, 0.1667, 0.4532], ["Si", 0.8333, 0.5, 0.4532], ["Si", 0.0, 0.8333, 0.4532], ["Si", 0.0, 0.3333, 0.4532], ["C", 1.0, 0.5, 0.439], ["C", 0.1667, 0.8333, 0.439], ["C", 0.0, 0.0, 0.439], ["C", 0.1667, 0.3333, 0.439], ["C", 0.3333, 0.6667, 0.439], ["C", 0.3333, 0.1667, 0.439], ["C", 0.5, 0.5, 0.439], ["C", 0.6667, 0.8333, 0.439], ["C", 0.5, 1.0, 0.439], ["C", 0.6667, 0.3333, 0.439], ["C", 0.8333, 0.6667, 0.439], ["C", 0.8333, 0.1667, 0.439], ["Si", 1.0, 0.5, 0.3958], ["Si", 0.1667, 0.8333, 0.3958], ["Si", 0.0, 0.0, 0.3958], ["Si", 0.1667, 0.3333, 0.3958], ["Si", 0.3333, 0.6667, 0.3958], ["Si", 0.3333, 0.1667, 0.3958], ["Si", 0.5, 0.5, 0.3958], ["Si", 0.6667, 0.8333, 0.3958], ["Si", 0.5, 1.0, 0.3958], ["Si", 0.6667, 0.3333, 0.3958], ["Si", 0.8333, 0.6667, 0.3958], ["Si", 0.8333, 0.1667, 0.3958], ["C", 0.1667, 0.6667, 0.3814], ["C", 0.3333, 0.0, 0.3814], ["C", 0.1667, 0.1667, 0.3814], ["C", 0.3333, 0.5, 0.3814], ["C", 0.5, 0.8333, 0.3814], ["C", 0.5, 0.3333, 0.3814], ["C", 0.6667, 0.6667, 0.3814], ["C", 0.8333, 0.0, 0.3814], ["C", 0.6667, 0.1667, 0.3814], ["C", 0.8333, 0.5, 0.3814], ["C", 0.0, 0.8333, 0.3814], ["C", 0.0, 0.3333, 0.3814], ["H", 0.1667, 0.6667, 0.3569], ["H", 0.3333, 0.0, 0.3569], ["H", 0.1667, 0.1667, 0.3569], ["H", 0.3333, 0.5, 0.3569], ["H", 0.5, 0.8333, 0.3569], ["H", 0.5, 0.3333, 0.3569], ["H", 0.6667, 0.6667, 0.3569], ["H", 0.8333, 0.0, 0.3569], ["H", 0.6667, 0.1667, 0.3569], ["H", 0.8333, 0.5, 0.3569], ["H", 0.0, 0.8333, 0.3569], ["H", 0.0, 0.3333, 0.3569], ["Si", 0.999, 0.5013, 0.9994], ["Si", 0.1663, 0.8439, 0.9997], ["Si", 0.0025, 0.009, 0.002], ["Si", 0.1694, 0.3347, 0.0014], ["Si", 0.3271, 0.6641, 0.9964], ["Si", 0.339, 0.173, 0.0007], ["Si", 0.5024, 0.5014, 0.9988], ["Si", 0.663, 0.8297, 0.0007], ["Si", 0.4952, 0.0031, 0.0011], ["Si", 0.6673, 0.3361, 0.9987], ["Si", 0.8392, 0.6762, 0.0011], ["Si", 0.8205, 0.1589, 0.9993], ["C", 0.1654, 0.6702, 0.0125], ["C", 0.3329, 0.0042, 0.0158], ["C", 0.1705, 0.1709, 0.0153], ["C", 0.3345, 0.5035, 0.0139], ["C", 0.4955, 0.8325, 0.0126], ["C", 0.5033, 0.3381, 0.0145], ["C", 0.6666, 0.6667, 0.0144], ["C", 0.83, 0.9995, 0.0144], ["C", 0.6639, 0.1689, 0.0149], ["C", 0.834, 0.5035, 0.0136], ["C", 0.001, 0.8409, 0.0159], ["C", 0.9959, 0.3299, 0.0124], ["Si", 0.1669, 0.6675, 0.0566], ["Si", 0.3333, 0.0008, 0.058], ["Si", 0.1679, 0.1673, 0.0581], ["Si", 0.334, 0.5012, 0.0571], ["Si", 0.4983, 0.8325, 0.0568], ["Si", 0.5009, 0.3343, 0.0574], ["Si", 0.6664, 0.6662, 0.0576], ["Si", 0.8324, 0.9998, 0.0577], ["Si", 0.6662, 0.1673, 0.0576], ["Si", 0.8333, 0.5005, 0.0571], ["Si", 0.0004, 0.8346, 0.0582], ["Si", 0.9988, 0.3326, 0.0569], ["C", 0.1667, 0.5, 0.0717], ["C", 0.3333, 0.8333, 0.0717], ["C", 0.1667, 1.0, 0.0717], ["C", 0.3333, 0.3333, 0.0717], ["C", 0.5, 0.6667, 0.0717], ["C", 0.5, 0.1667, 0.0717], ["C", 0.6667, 0.5, 0.0717], ["C", 0.8333, 0.8333, 0.0717], ["C", 0.6667, 1.0, 0.0717], ["C", 0.8333, 0.3333, 0.0717], ["C", 0.0, 0.6667, 0.0717], ["C", 0.0, 0.1667, 0.0717], ["Si", 0.1667, 0.5, 0.115], ["Si", 0.3333, 0.8333, 0.115], ["Si", 0.1667, 1.0, 0.115], ["Si", 0.3333, 0.3333, 0.115], ["Si", 0.5, 0.6667, 0.115], ["Si", 0.5, 0.1667, 0.115], ["Si", 0.6667, 0.5, 0.115], ["Si", 0.8333, 0.8333, 0.115], ["Si", 0.6667, 1.0, 0.115], ["Si", 0.8333, 0.3333, 0.115], ["Si", 0.0, 0.6667, 0.115], ["Si", 0.0, 0.1667, 0.115], ["C", 0.1667, 0.6667, 0.1294], ["C", 0.3333, 0.0, 0.1294], ["C", 0.1667, 0.1667, 0.1294], ["C", 0.3333, 0.5, 0.1294], ["C", 0.5, 0.8333, 0.1294], ["C", 0.5, 0.3333, 0.1294], ["C", 0.6667, 0.6667, 0.1294], ["C", 0.8333, 0.0, 0.1294], ["C", 0.6667, 0.1667, 0.1294], ["C", 0.8333, 0.5, 0.1294], ["C", 0.0, 0.8333, 0.1294], ["C", 0.0, 0.3333, 0.1294], ["Si", 0.1667, 0.6667, 0.1725], ["Si", 0.3333, 0.0, 0.1725], ["Si", 0.1667, 0.1667, 0.1725], ["Si", 0.3333, 0.5, 0.1725], ["Si", 0.5, 0.8333, 0.1725], ["Si", 0.5, 0.3333, 0.1725], ["Si", 0.6667, 0.6667, 0.1725], ["Si", 0.8333, 0.0, 0.1725], ["Si", 0.6667, 0.1667, 0.1725], ["Si", 0.8333, 0.5, 0.1725], ["Si", 0.0, 0.8333, 0.1725], ["Si", 0.0, 0.3333, 0.1725], ["C", 1.0, 0.5, 0.1867], ["C", 0.1667, 0.8333, 0.1867], ["C", 0.0, 0.0, 0.1867], ["C", 0.1667, 0.3333, 0.1867], ["C", 0.3333, 0.6667, 0.1867], ["C", 0.3333, 0.1667, 0.1867], ["C", 0.5, 0.5, 0.1867], ["C", 0.6667, 0.8333, 0.1867], ["C", 0.5, 1.0, 0.1867], ["C", 0.6667, 0.3333, 0.1867], ["C", 0.8333, 0.6667, 0.1867], ["C", 0.8333, 0.1667, 0.1867], ["Si", 1.0, 0.5, 0.23], ["Si", 0.1667, 0.8333, 0.23], ["Si", 0.0, 0.0, 0.23], ["Si", 0.1667, 0.3333, 0.23], ["Si", 0.3333, 0.6667, 0.23], ["Si", 0.3333, 0.1667, 0.23], ["Si", 0.5, 0.5, 0.23], ["Si", 0.6667, 0.8333, 0.23], ["Si", 0.5, 1.0, 0.23], ["Si", 0.6667, 0.3333, 0.23], ["Si", 0.8333, 0.6667, 0.23], ["Si", 0.8333, 0.1667, 0.23], ["C", 0.1667, 0.6667, 0.2444], ["C", 0.3333, 0.0, 0.2444], ["C", 0.1667, 0.1667, 0.2444], ["C", 0.3333, 0.5, 0.2444], ["C", 0.5, 0.8333, 0.2444], ["C", 0.5, 0.3333, 0.2444], ["C", 0.6667, 0.6667, 0.2444], ["C", 0.8333, 0.0, 0.2444], ["C", 0.6667, 0.1667, 0.2444], ["C", 0.8333, 0.5, 0.2444], ["C", 0.0, 0.8333, 0.2444], ["C", 0.0, 0.3333, 0.2444], ["H", 0.1667, 0.6667, 0.2688], ["H", 0.3333, 0.0, 0.2688], ["H", 0.1667, 0.1667, 0.2688], ["H", 0.3333, 0.5, 0.2688], ["H", 0.5, 0.8333, 0.2688], ["H", 0.5, 0.3333, 0.2688], ["H", 0.6667, 0.6667, 0.2688], ["H", 0.8333, 0.0, 0.2688], ["H", 0.6667, 0.1667, 0.2688], ["H", 0.8333, 0.5, 0.2688], ["H", 0.0, 0.8333, 0.2688], ["H", 0.0, 0.3333, 0.2688], ["O", 0.3247, 0.9743, 0.7088], ["O", 0.0966, 0.6783, 0.8093], ["N", 0.0184, 0.3872, 0.7184], ["Be", 0.419, 0.3202, 0.875], ["Be", 0.5436, 0.3046, 0.7468], ["O", 0.1884, 0.7222, 0.9193], ["Be", 0.1282, 0.5623, 0.938], ["Be", 0.7758, 0.107, 0.6943], ["Be", 0.1848, 0.8264, 0.6984], ["O", 0.5932, 0.8402, 0.8575], ["N", 0.1686, 0.553, 0.7709], ["Be", 0.9639, 0.0964, 0.7991], ["O", 0.7888, 0.6707, 0.7562], ["Be", 0.1806, 0.4088, 0.7827], ["N", 0.1789, 0.6862, 0.7129], ["O", 0.1895, 0.3332, 0.9636], ["N", 0.867, 0.4522, 0.7668], ["Be", 0.1371, 0.5453, 0.7356], ["Be", 0.9853, 0.3365, 0.8183], ["Be", 0.3393, 0.0432, 0.7404], ["N", 0.7736, 0.963, 0.9105], ["Be", 0.4543, 0.516, 0.8407], ["Be", 0.8728, 0.5119, 0.8855], ["Be", 0.1589, 0.8504, 0.9257], ["O", 0.3314, 0.1738, 0.6638], ["Be", 0.1071, 0.1235, 0.8842], ["N", 0.1697, 0.8877, 0.9626], ["Be", 0.506, 0.9745, 0.6977], ["O", 0.3409, 0.8498, 0.7683], ["O", 0.3149, 0.5234, 0.7087], ["Be", 0.1205, 0.6068, 0.8406], ["N", 0.8169, 0.2917, 0.8198], ["N", 0.5788, 0.3693, 0.7123], ["O", 0.4654, 0.8341, 0.9049], ["Be", 0.0992, 0.0257, 0.783], ["O", 0.9938, 0.8713, 0.7101], ["Be", 0.3919, 0.4391, 0.7731], ["N", 0.6688, 0.3307, 0.9589], ["O", 0.6068, 0.1327, 0.9126], ["Be", 0.8434, 0.5634, 0.7464], ["Be", 0.3317, 0.4949, 0.6734], ["Be", 0.8527, 0.6783, 0.9276], ["Be", 0.634, 0.1546, 0.948], ["N", 0.7933, 0.6516, 0.6668], ["O", 0.0244, 0.0392, 0.6634], ["O", 0.9899, 0.8469, 0.9175], ["Be", 0.7611, 0.6654, 0.8174], ["Be", 0.3975, 0.1692, 0.7829], ["O", 0.9731, 0.0141, 0.865], ["Be", 0.4227, 0.7302, 0.8677], ["Be", 0.6257, 0.8858, 0.8917], ["Be", 0.6225, 0.2737, 0.8993], ["N", 0.3064, 0.6277, 0.9568], ["O", 0.8823, 0.5718, 0.7103], ["Be", 0.9, 0.3303, 0.7491], ["Be", 0.7399, 0.1302, 0.8042], ["Be", 0.6358, 0.6531, 0.6748], ["Be", 0.0322, 0.7402, 0.8383], ["Be", 0.4692, 0.9966, 0.7797], ["O", 0.0983, 0.482, 0.9047], ["Be", 0.1669, 0.1882, 0.6756], ["N", 0.499, 0.499, 0.9584], ["N", 0.9345, 0.9777, 0.7674], ["Be", 0.8373, 0.8528, 0.9086], ["Be", 0.5157, 0.6449, 0.7916], ["O", 0.4837, 0.0183, 0.9636], ["O", 0.5675, 0.0255, 0.8075], ["Be", 0.6468, 0.8453, 0.7014], ["O", 0.4374, 0.0137, 0.8641], ["Be", 0.6464, 0.1375, 0.7424], ["O", 0.8173, 0.037, 0.8208], ["N", 0.8094, 0.9911, 0.71], ["O", 0.2419, 0.3476, 0.7559], ["Be", 0.0174, 0.5469, 0.7], ["Be", 0.8993, 0.7182, 0.696], ["O", 0.8661, 0.1982, 0.6646], ["Be", 0.7364, 0.4919, 0.6871], ["N", 0.6482, 0.1315, 0.7064], ["N", 0.4699, 0.8112, 0.7125], ["Be", 0.8997, 0.1166, 0.9025], ["Be", 0.5071, 0.3382, 0.9468], ["O", 0.38, 0.1141, 0.8161], ["O", 0.158, 0.9032, 0.849], ["O", 0.6241, 0.6839, 0.7099], ["O", 0.0037, 0.4877, 0.6644], ["N", 0.5089, 0.4057, 0.8469], ["O", 0.4643, 0.9967, 0.6621], ["O", 0.6626, 0.8192, 0.9628], ["Be", 0.3461, 0.7478, 0.9294], ["O", 0.266, 0.1656, 0.8721], ["Be", 0.89, 0.0877, 0.8527], ["Be", 0.4769, 0.3622, 0.6842], ["Be", 0.4705, 0.9949, 0.8993], ["Be", 0.3354, 0.0241, 0.9522], ["Be", 0.1802, 0.3692, 0.7217], ["Be", 0.8036, 0.8066, 0.7764], ["O", 0.8654, 0.7125, 0.9645], ["O", 0.0109, 0.0296, 0.9639], ["O", 0.2678, 0.7273, 0.8598], ["O", 0.1025, 0.0578, 0.8162], ["O", 0.3156, 0.9962, 0.9151], ["N", 0.4995, 0.1353, 0.7576], ["Be", 0.0239, 0.5479, 0.7829], ["Be", 0.2834, 0.8813, 0.8596], ["O", 0.6796, 0.3463, 0.6636], ["O", 0.9067, 0.7673, 0.8312], ["O", 0.1684, 0.2167, 0.7096], ["N", 0.6773, 0.7481, 0.8037], ["Be", 0.2707, 0.5072, 0.835], ["O", 0.8982, 0.2155, 0.873], ["Be", 0.0968, 0.1868, 0.9452], ["N", 0.4831, 0.4919, 0.6639], ["O", 0.7199, 0.4936, 0.8149], ["Be", 0.3359, 0.4884, 0.9546], ["O", 0.4765, 0.2892, 0.9068], ["Be", 0.2306, 0.711, 0.7855], ["Be", 0.1369, 0.6317, 0.8888], ["O", 0.9886, 0.4927, 0.9615], ["O", 0.1111, 0.4594, 0.8368], ["Be", 0.4651, 0.6497, 0.7243], ["O", 0.0428, 0.2656, 0.7962], ["Be", 0.5437, 0.4072, 0.8109], ["Be", 0.3172, 0.6781, 0.6948], ["Be", 0.6814, 0.8682, 0.8275], ["Be", 0.6267, 0.6646, 0.9446], ["Be", 0.8421, 0.0413, 0.7454], ["O", 0.7864, 0.151, 0.7603], ["Be", 0.6268, 0.2593, 0.6953], ["Be", 0.7393, 0.9702, 0.9453], ["Be", 0.2145, 0.2039, 0.7415], ["N", 0.0723, 0.2052, 0.9104], ["N", 0.372, 0.5065, 0.8069], ["Be", 0.6668, 0.4283, 0.85], ["Be", 0.0551, 0.3328, 0.8945], ["N", 0.7352, 0.3674, 0.8733], ["O", 0.7196, 0.6933, 0.916], ["Be", 0.4835, 0.0659, 0.8311], ["O", 0.3631, 0.1856, 0.9627], ["N", 0.212, 0.0625, 0.756], ["Be", 0.0382, 0.9548, 0.7407], ["O", 0.6495, 0.81, 0.6628], ["O", 0.5001, 0.5963, 0.7567], ["O", 0.323, 0.6366, 0.6605], ["Be", 0.0134, 0.8808, 0.9532], ["O", 0.009, 0.6173, 0.8649], ["Be", 0.345, 0.1325, 0.8991], ["Be", 0.3303, 0.019, 0.6738], ["Be", 0.9858, 0.3446, 0.6813], ["Be", 0.2417, 0.0739, 0.8366], ["Be", 0.8344, 0.4512, 0.9463], ["Be", 0.8078, 0.2872, 0.8563], ["Be", 0.6433, 0.6249, 0.7404], ["Be", 0.0101, 0.928, 0.841], ["O", 0.7727, 0.1191, 0.9622], ["Be", 0.9321, 0.9683, 0.694], ["O", 0.8672, 0.5479, 0.9186], ["O", 0.1804, 0.3391, 0.6609], ["O", 0.1811, 0.8644, 0.6633], ["O", 0.3763, 0.5647, 0.863], ["Be", 0.7936, 0.4061, 0.8003], ["O", 0.4791, 0.3473, 0.7775], ["Be", 0.3365, 0.8009, 0.7338]]}, "structure_after_r2scan": {"lattice_angstrom": [[9.228, 5.328, 0.0], [-9.228, 5.328, 0.0], [0.0, 0.0, 43.795]], "sites_fractional": [["Si", 0.0026, 0.4998, 0.6264], ["Si", 0.1661, 0.834, 0.6258], ["Si", 0.0015, 0.0037, 0.626], ["Si", 0.1686, 0.3351, 0.6231], ["Si", 0.3332, 0.6643, 0.6244], ["Si", 0.3325, 0.1664, 0.6242], ["Si", 0.4983, 0.4968, 0.6253], ["Si", 0.6637, 0.8303, 0.6259], ["Si", 0.4962, 0.9984, 0.6253], ["Si", 0.6712, 0.335, 0.6264], ["Si", 0.8282, 0.6654, 0.6277], ["Si", 0.839, 0.1704, 0.6269], ["C", 0.1665, 0.6676, 0.612], ["C", 0.3314, 0.9998, 0.6104], ["C", 0.1671, 0.1675, 0.6103], ["C", 0.3342, 0.4996, 0.6096], ["C", 0.4993, 0.8338, 0.6115], ["C", 0.5022, 0.3314, 0.6117], ["C", 0.6649, 0.6652, 0.6108], ["C", 0.8326, 0.0003, 0.6126], ["C", 0.6683, 0.1661, 0.6131], ["C", 0.836, 0.5017, 0.6123], ["C", 0.998, 0.8334, 0.613], ["C", 0.0012, 0.3346, 0.6108], ["Si", 0.1662, 0.6667, 0.5684], ["Si", 0.3328, 0.9998, 0.5678], ["Si", 0.1667, 0.1666, 0.5676], ["Si", 0.3338, 0.5, 0.5675], ["Si", 0.4999, 0.8333, 0.5683], ["Si", 0.5007, 0.333, 0.5683], ["Si", 0.6663, 0.6662, 0.5683], ["Si", 0.833, 0.9999, 0.5688], ["Si", 0.6672, 0.1666, 0.5689], ["Si", 0.8339, 0.5006, 0.5688], ["Si", 0.9991, 0.833, 0.569], ["Si", 0.9999, 0.3335, 0.568], ["C", 0.1667, 0.5, 0.554], ["C", 0.3333, 0.8333, 0.554], ["C", 0.1667, 1.0, 0.554], ["C", 0.3333, 0.3333, 0.554], ["C", 0.5, 0.6667, 0.554], ["C", 0.5, 0.1667, 0.554], ["C", 0.6667, 0.5, 0.554], ["C", 0.8333, 0.8333, 0.554], ["C", 0.6667, 1.0, 0.554], ["C", 0.8333, 0.3333, 0.554], ["C", 0.0, 0.6667, 0.554], ["C", 0.0, 0.1667, 0.554], ["Si", 0.1667, 0.5, 0.5108], ["Si", 0.3333, 0.8333, 0.5108], ["Si", 0.1667, 1.0, 0.5108], ["Si", 0.3333, 0.3333, 0.5108], ["Si", 0.5, 0.6667, 0.5108], ["Si", 0.5, 0.1667, 0.5108], ["Si", 0.6667, 0.5, 0.5108], ["Si", 0.8333, 0.8333, 0.5108], ["Si", 0.6667, 1.0, 0.5108], ["Si", 0.8333, 0.3333, 0.5108], ["Si", 0.0, 0.6667, 0.5108], ["Si", 0.0, 0.1667, 0.5108], ["C", 0.1667, 0.6667, 0.4964], ["C", 0.3333, 0.0, 0.4964], ["C", 0.1667, 0.1667, 0.4964], ["C", 0.3333, 0.5, 0.4964], ["C", 0.5, 0.8333, 0.4964], ["C", 0.5, 0.3333, 0.4964], ["C", 0.6667, 0.6667, 0.4964], ["C", 0.8333, 0.0, 0.4964], ["C", 0.6667, 0.1667, 0.4964], ["C", 0.8333, 0.5, 0.4964], ["C", 0.0, 0.8333, 0.4964], ["C", 0.0, 0.3333, 0.4964], ["Si", 0.1667, 0.6667, 0.4532], ["Si", 0.3333, 0.0, 0.4532], ["Si", 0.1667, 0.1667, 0.4532], ["Si", 0.3333, 0.5, 0.4532], ["Si", 0.5, 0.8333, 0.4532], ["Si", 0.5, 0.3333, 0.4532], ["Si", 0.6667, 0.6667, 0.4532], ["Si", 0.8333, 0.0, 0.4532], ["Si", 0.6667, 0.1667, 0.4532], ["Si", 0.8333, 0.5, 0.4532], ["Si", 0.0, 0.8333, 0.4532], ["Si", 0.0, 0.3333, 0.4532], ["C", 1.0, 0.5, 0.439], ["C", 0.1667, 0.8333, 0.439], ["C", 0.0, 0.0, 0.439], ["C", 0.1667, 0.3333, 0.439], ["C", 0.3333, 0.6667, 0.439], ["C", 0.3333, 0.1667, 0.439], ["C", 0.5, 0.5, 0.439], ["C", 0.6667, 0.8333, 0.439], ["C", 0.5, 1.0, 0.439], ["C", 0.6667, 0.3333, 0.439], ["C", 0.8333, 0.6667, 0.439], ["C", 0.8333, 0.1667, 0.439], ["Si", 1.0, 0.5, 0.3958], ["Si", 0.1667, 0.8333, 0.3958], ["Si", 0.0, 0.0, 0.3958], ["Si", 0.1667, 0.3333, 0.3958], ["Si", 0.3333, 0.6667, 0.3958], ["Si", 0.3333, 0.1667, 0.3958], ["Si", 0.5, 0.5, 0.3958], ["Si", 0.6667, 0.8333, 0.3958], ["Si", 0.5, 1.0, 0.3958], ["Si", 0.6667, 0.3333, 0.3958], ["Si", 0.8333, 0.6667, 0.3958], ["Si", 0.8333, 0.1667, 0.3958], ["C", 0.1667, 0.6667, 0.3814], ["C", 0.3333, 0.0, 0.3814], ["C", 0.1667, 0.1667, 0.3814], ["C", 0.3333, 0.5, 0.3814], ["C", 0.5, 0.8333, 0.3814], ["C", 0.5, 0.3333, 0.3814], ["C", 0.6667, 0.6667, 0.3814], ["C", 0.8333, 0.0, 0.3814], ["C", 0.6667, 0.1667, 0.3814], ["C", 0.8333, 0.5, 0.3814], ["C", 0.0, 0.8333, 0.3814], ["C", 0.0, 0.3333, 0.3814], ["H", 0.1667, 0.6667, 0.3569], ["H", 0.3333, 0.0, 0.3569], ["H", 0.1667, 0.1667, 0.3569], ["H", 0.3333, 0.5, 0.3569], ["H", 0.5, 0.8333, 0.3569], ["H", 0.5, 0.3333, 0.3569], ["H", 0.6667, 0.6667, 0.3569], ["H", 0.8333, 0.0, 0.3569], ["H", 0.6667, 0.1667, 0.3569], ["H", 0.8333, 0.5, 0.3569], ["H", 0.0, 0.8333, 0.3569], ["H", 0.0, 0.3333, 0.3569], ["Si", 0.999, 0.4988, 0.9996], ["Si", 0.1664, 0.8402, 0.9997], ["Si", 0.002, 0.0055, 0.0019], ["Si", 0.1682, 0.3314, 0.0014], ["Si", 0.3268, 0.6606, 0.9966], ["Si", 0.3382, 0.1696, 0.0006], ["Si", 0.5022, 0.4983, 0.9988], ["Si", 0.6633, 0.8275, 0.0006], ["Si", 0.4956, 1.0, 0.0012], ["Si", 0.6672, 0.3326, 0.9987], ["Si", 0.8391, 0.6729, 0.0011], ["Si", 0.821, 0.1563, 0.9993], ["C", 0.1653, 0.6674, 0.0128], ["C", 0.333, 0.0016, 0.0158], ["C", 0.1698, 0.1679, 0.0152], ["C", 0.334, 0.5002, 0.014], ["C", 0.496, 0.8301, 0.0127], ["C", 0.5027, 0.3349, 0.0145], ["C", 0.6668, 0.6644, 0.0144], ["C", 0.8303, 0.9971, 0.0144], ["C", 0.6642, 0.1661, 0.0149], ["C", 0.8339, 0.5009, 0.0137], ["C", 0.0009, 0.8381, 0.0158], ["C", 0.9959, 0.3278, 0.0125], ["Si", 0.1668, 0.667, 0.0566], ["Si", 0.3332, 0.0004, 0.0579], ["Si", 0.1678, 0.1667, 0.058], ["Si", 0.3338, 0.5005, 0.0571], ["Si", 0.4984, 0.8321, 0.0567], ["Si", 0.5007, 0.3337, 0.0573], ["Si", 0.6664, 0.6657, 0.0574], ["Si", 0.8325, 0.9993, 0.0576], ["Si", 0.6662, 0.1669, 0.0576], ["Si", 0.8332, 0.5, 0.0571], ["Si", 0.0004, 0.8342, 0.058], ["Si", 0.9987, 0.3319, 0.0569], ["C", 0.1667, 0.5, 0.0717], ["C", 0.3333, 0.8333, 0.0717], ["C", 0.1667, 1.0, 0.0717], ["C", 0.3333, 0.3333, 0.0717], ["C", 0.5, 0.6667, 0.0717], ["C", 0.5, 0.1667, 0.0717], ["C", 0.6667, 0.5, 0.0717], ["C", 0.8333, 0.8333, 0.0717], ["C", 0.6667, 1.0, 0.0717], ["C", 0.8333, 0.3333, 0.0717], ["C", 0.0, 0.6667, 0.0717], ["C", 0.0, 0.1667, 0.0717], ["Si", 0.1667, 0.5, 0.115], ["Si", 0.3333, 0.8333, 0.115], ["Si", 0.1667, 1.0, 0.115], ["Si", 0.3333, 0.3333, 0.115], ["Si", 0.5, 0.6667, 0.115], ["Si", 0.5, 0.1667, 0.115], ["Si", 0.6667, 0.5, 0.115], ["Si", 0.8333, 0.8333, 0.115], ["Si", 0.6667, 1.0, 0.115], ["Si", 0.8333, 0.3333, 0.115], ["Si", 0.0, 0.6667, 0.115], ["Si", 0.0, 0.1667, 0.115], ["C", 0.1667, 0.6667, 0.1294], ["C", 0.3333, 0.0, 0.1294], ["C", 0.1667, 0.1667, 0.1294], ["C", 0.3333, 0.5, 0.1294], ["C", 0.5, 0.8333, 0.1294], ["C", 0.5, 0.3333, 0.1294], ["C", 0.6667, 0.6667, 0.1294], ["C", 0.8333, 0.0, 0.1294], ["C", 0.6667, 0.1667, 0.1294], ["C", 0.8333, 0.5, 0.1294], ["C", 0.0, 0.8333, 0.1294], ["C", 0.0, 0.3333, 0.1294], ["Si", 0.1667, 0.6667, 0.1725], ["Si", 0.3333, 0.0, 0.1725], ["Si", 0.1667, 0.1667, 0.1725], ["Si", 0.3333, 0.5, 0.1725], ["Si", 0.5, 0.8333, 0.1725], ["Si", 0.5, 0.3333, 0.1725], ["Si", 0.6667, 0.6667, 0.1725], ["Si", 0.8333, 0.0, 0.1725], ["Si", 0.6667, 0.1667, 0.1725], ["Si", 0.8333, 0.5, 0.1725], ["Si", 0.0, 0.8333, 0.1725], ["Si", 0.0, 0.3333, 0.1725], ["C", 1.0, 0.5, 0.1867], ["C", 0.1667, 0.8333, 0.1867], ["C", 0.0, 0.0, 0.1867], ["C", 0.1667, 0.3333, 0.1867], ["C", 0.3333, 0.6667, 0.1867], ["C", 0.3333, 0.1667, 0.1867], ["C", 0.5, 0.5, 0.1867], ["C", 0.6667, 0.8333, 0.1867], ["C", 0.5, 1.0, 0.1867], ["C", 0.6667, 0.3333, 0.1867], ["C", 0.8333, 0.6667, 0.1867], ["C", 0.8333, 0.1667, 0.1867], ["Si", 1.0, 0.5, 0.23], ["Si", 0.1667, 0.8333, 0.23], ["Si", 0.0, 0.0, 0.23], ["Si", 0.1667, 0.3333, 0.23], ["Si", 0.3333, 0.6667, 0.23], ["Si", 0.3333, 0.1667, 0.23], ["Si", 0.5, 0.5, 0.23], ["Si", 0.6667, 0.8333, 0.23], ["Si", 0.5, 1.0, 0.23], ["Si", 0.6667, 0.3333, 0.23], ["Si", 0.8333, 0.6667, 0.23], ["Si", 0.8333, 0.1667, 0.23], ["C", 0.1667, 0.6667, 0.2444], ["C", 0.3333, 0.0, 0.2444], ["C", 0.1667, 0.1667, 0.2444], ["C", 0.3333, 0.5, 0.2444], ["C", 0.5, 0.8333, 0.2444], ["C", 0.5, 0.3333, 0.2444], ["C", 0.6667, 0.6667, 0.2444], ["C", 0.8333, 0.0, 0.2444], ["C", 0.6667, 0.1667, 0.2444], ["C", 0.8333, 0.5, 0.2444], ["C", 0.0, 0.8333, 0.2444], ["C", 0.0, 0.3333, 0.2444], ["H", 0.1667, 0.6667, 0.2688], ["H", 0.3333, 0.0, 0.2688], ["H", 0.1667, 0.1667, 0.2688], ["H", 0.3333, 0.5, 0.2688], ["H", 0.5, 0.8333, 0.2688], ["H", 0.5, 0.3333, 0.2688], ["H", 0.6667, 0.6667, 0.2688], ["H", 0.8333, 0.0, 0.2688], ["H", 0.6667, 0.1667, 0.2688], ["H", 0.8333, 0.5, 0.2688], ["H", 0.0, 0.8333, 0.2688], ["H", 0.0, 0.3333, 0.2688], ["O", 0.3312, 0.9698, 0.7082], ["O", 0.0983, 0.6645, 0.8095], ["N", 0.0273, 0.3796, 0.7174], ["Be", 0.4244, 0.3115, 0.8742], ["Be", 0.5512, 0.2974, 0.7488], ["O", 0.1908, 0.7157, 0.9188], ["Be", 0.1294, 0.556, 0.9385], ["Be", 0.7806, 0.1084, 0.6944], ["Be", 0.1966, 0.8185, 0.6978], ["O", 0.5986, 0.8305, 0.8574], ["N", 0.1732, 0.5431, 0.7708], ["Be", 0.9695, 0.0857, 0.7989], ["O", 0.7949, 0.6611, 0.7549], ["Be", 0.1881, 0.4003, 0.7829], ["N", 0.1878, 0.6803, 0.7133], ["O", 0.1889, 0.3281, 0.9636], ["N", 0.8713, 0.4415, 0.7653], ["Be", 0.1459, 0.5368, 0.7353], ["Be", 0.9941, 0.3256, 0.8183], ["Be", 0.3458, 0.038, 0.7398], ["N", 0.7783, 0.9576, 0.9106], ["Be", 0.4596, 0.5043, 0.8398], ["Be", 0.8754, 0.5021, 0.8854], ["Be", 0.1607, 0.8432, 0.9255], ["O", 0.3156, 0.1533, 0.6625], ["Be", 0.1134, 0.1144, 0.8836], ["N", 0.1709, 0.8818, 0.9624], ["Be", 0.5066, 0.974, 0.6981], ["O", 0.3445, 0.8399, 0.7694], ["O", 0.323, 0.5192, 0.7089], ["Be", 0.1239, 0.5935, 0.8406], ["N", 0.8266, 0.2847, 0.819], ["N", 0.5921, 0.3783, 0.7155], ["O", 0.4706, 0.8273, 0.9053], ["Be", 0.1041, 0.0145, 0.783], ["O", 0.9975, 0.8709, 0.7097], ["Be", 0.3966, 0.4283, 0.7727], ["N", 0.669, 0.3268, 0.9589], ["O", 0.6102, 0.1262, 0.9129], ["Be", 0.8486, 0.5539, 0.7449], ["Be", 0.3336, 0.4931, 0.6733], ["Be", 0.8531, 0.6716, 0.9273], ["Be", 0.6356, 0.1505, 0.9481], ["N", 0.801, 0.654, 0.6665], ["O", 0.0234, 0.0354, 0.6631], ["O", 0.9912, 0.8396, 0.9174], ["Be", 0.7665, 0.6544, 0.8168], ["Be", 0.3933, 0.1539, 0.7827], ["O", 0.9777, 0.005, 0.865], ["Be", 0.4291, 0.7184, 0.867], ["Be", 0.6304, 0.8776, 0.8916], ["Be", 0.6262, 0.2657, 0.8989], ["N", 0.3066, 0.6228, 0.9571], ["O", 0.8953, 0.5707, 0.7088], ["Be", 0.9053, 0.3214, 0.7476], ["Be", 0.7477, 0.1225, 0.8034], ["Be", 0.6446, 0.6585, 0.6745], ["Be", 0.0354, 0.7276, 0.8385], ["Be", 0.473, 0.9884, 0.7804], ["O", 0.1015, 0.4725, 0.9056], ["Be", 0.1739, 0.1787, 0.6751], ["N", 0.4992, 0.4945, 0.9585], ["N", 0.9401, 0.9697, 0.7671], ["Be", 0.8389, 0.8454, 0.9087], ["Be", 0.5221, 0.6337, 0.7908], ["O", 0.4844, 0.015, 0.9638], ["O", 0.5752, 0.0166, 0.8075], ["Be", 0.6517, 0.8448, 0.7019], ["O", 0.4428, 0.0017, 0.8641], ["Be", 0.6503, 0.1292, 0.7427], ["O", 0.8233, 0.0266, 0.8204], ["N", 0.8131, 0.99, 0.7098], ["O", 0.2473, 0.3399, 0.7554], ["Be", 0.0274, 0.5406, 0.6995], ["Be", 0.9097, 0.7195, 0.6957], ["O", 0.8693, 0.1953, 0.6642], ["Be", 0.7607, 0.4987, 0.6843], ["N", 0.6518, 0.1327, 0.7064], ["N", 0.4775, 0.8091, 0.7134], ["Be", 0.9073, 0.1072, 0.9016], ["Be", 0.5086, 0.3337, 0.947], ["O", 0.3823, 0.097, 0.8157], ["O", 0.1625, 0.8896, 0.8497], ["O", 0.6316, 0.6819, 0.7099], ["O", 0.0104, 0.4843, 0.664], ["N", 0.5157, 0.396, 0.8461], ["O", 0.4658, 0.994, 0.662], ["O", 0.6633, 0.8157, 0.9627], ["Be", 0.3488, 0.7418, 0.9293], ["O", 0.2712, 0.1555, 0.8712], ["Be", 0.894, 0.0774, 0.8523], ["Be", 0.503, 0.3997, 0.6898], ["Be", 0.4759, 0.9875, 0.8995], ["Be", 0.3363, 0.0187, 0.9523], ["Be", 0.1867, 0.3611, 0.7215], ["Be", 0.8076, 0.7959, 0.7752], ["O", 0.8662, 0.7062, 0.9644], ["O", 0.012, 0.0236, 0.9637], ["O", 0.2735, 0.7146, 0.8596], ["O", 0.1063, 0.0423, 0.8163], ["O", 0.3185, 0.9894, 0.9152], ["N", 0.5035, 0.1259, 0.7578], ["Be", 0.027, 0.536, 0.7822], ["Be", 0.2891, 0.8686, 0.8598], ["O", 0.6854, 0.3496, 0.6642], ["O", 0.9097, 0.7548, 0.8317], ["O", 0.1766, 0.2096, 0.7092], ["N", 0.6829, 0.7378, 0.8031], ["Be", 0.2781, 0.4983, 0.8349], ["O", 0.9051, 0.2072, 0.8722], ["Be", 0.1014, 0.1807, 0.9452], ["N", 0.4879, 0.4948, 0.6643], ["O", 0.7259, 0.4825, 0.8138], ["Be", 0.336, 0.4832, 0.9549], ["O", 0.4805, 0.2821, 0.9062], ["Be", 0.233, 0.6997, 0.786], ["Be", 0.1407, 0.6207, 0.889], ["O", 0.9892, 0.49, 0.9617], ["O", 0.1184, 0.4483, 0.8371], ["Be", 0.4741, 0.6447, 0.7245], ["O", 0.0531, 0.2549, 0.7968], ["Be", 0.5503, 0.3952, 0.8105], ["Be", 0.3269, 0.6767, 0.6952], ["Be", 0.6866, 0.8579, 0.8271], ["Be", 0.6268, 0.6598, 0.9446], ["Be", 0.8468, 0.0342, 0.7454], ["O", 0.7909, 0.1419, 0.7602], ["Be", 0.6324, 0.2639, 0.6963], ["Be", 0.7422, 0.9673, 0.9452], ["Be", 0.2202, 0.1961, 0.7413], ["N", 0.08, 0.1967, 0.91], ["N", 0.3755, 0.4974, 0.8062], ["Be", 0.6728, 0.4163, 0.8491], ["Be", 0.0615, 0.3247, 0.8946], ["N", 0.7401, 0.3567, 0.8729], ["O", 0.7198, 0.6865, 0.916], ["Be", 0.489, 0.0537, 0.8311], ["O", 0.3625, 0.1804, 0.9626], ["N", 0.2194, 0.0561, 0.7562], ["Be", 0.0435, 0.9506, 0.7404], ["O", 0.6542, 0.8102, 0.6627], ["O", 0.5066, 0.5825, 0.756], ["O", 0.3266, 0.6355, 0.6608], ["Be", 0.0144, 0.8739, 0.9531], ["O", 0.0138, 0.6054, 0.865], ["Be", 0.3487, 0.1254, 0.8991], ["Be", 0.329, 0.0126, 0.673], ["Be", 0.0034, 0.3401, 0.6796], ["Be", 0.2458, 0.059, 0.8365], ["Be", 0.8349, 0.4472, 0.9464], ["Be", 0.8151, 0.2794, 0.8557], ["Be", 0.6477, 0.6061, 0.7387], ["Be", 0.0123, 0.916, 0.8412], ["O", 0.7738, 0.1157, 0.9623], ["Be", 0.934, 0.9657, 0.6936], ["O", 0.8675, 0.5411, 0.9183], ["O", 0.1781, 0.3366, 0.6614], ["O", 0.1811, 0.853, 0.6634], ["O", 0.3849, 0.5545, 0.8627], ["Be", 0.8003, 0.3961, 0.7993], ["O", 0.479, 0.3337, 0.7781], ["Be", 0.3427, 0.79, 0.7354]]}, "definitions": "The barrier for holes is the channel's valence edge less the insulator's, and that for electrons is the insulator's conduction edge less the channel's. By our own rule, the glass's valence edge passes over one filled level for every 20 anions, which in oxides usually puts it 0.2 to 0.7 eV under the highest, and with nitrogen can put it further. Its conduction edge passes over up to as many empty levels that are spread over fewer than ten atoms.", "run_times": ["r²SCAN and HSE06 on the channel's crystal (8 atoms): 8 s on 16 vCPUs (Intel Xeon).", "melt, quench and vibrations of the glass with PET-MAD, 6 runs (161 atoms): 1,662 to 3,516 s each on 4 vCPUs (AMD EPYC, Intel Xeon).", "r²SCAN relaxation of the glass in the DFT code, 6 runs (161 atoms): 75 to 212 s each on 16 vCPUs (AMD EPYC).", "levels of the glass in the DFT code, once with HSE06 and twice with dielectric-dependent PBE0, 6 runs (161 atoms): 147 to 275 s each on 16 vCPUs (AMD EPYC).", "melt and quench of the insulator on the channel with PET-MAD, 10 runs (330 atoms): 1,388 to 2,759 s each on 16 vCPUs (AMD EPYC).", "r²SCAN relaxation of the stack in the DFT code, 10 runs (426 atoms): 173 to 332 s each on 16 vCPUs (Intel Xeon)."]}